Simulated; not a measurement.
{"material": "amorphous La₀.₉Ga₀.₁O₁.₅ on GaN", "family": "amorphous insulators on GaN and silicon carbide", "design": {"channel": "GaN", "host": "La", "guest": "Ga", "share": 0.1, "nitrogen": 0}, "what": "one periodic stack of amorphous La₀.₉Ga₀.₁O₁.₅ and GaN(0001), with two interfaces", "formula": "Ga124La36H18N120O69", "method": "Quenched from the melt with the learned potential PET-MAD, and partly relaxed in r²SCAN with the channel's inner planes held. The barriers use this stack's line-up, HSE06 edges for the channel, and dielectric-dependent PBE0 edges for the vibrating glass. The channel is two mirrored halves, whose backs are capped with hydrogen and face each other across a gap.", "check_against_measurements": {"summary": "Barriers for holes were compared with 18 photoemission values from three groups, mostly of simple oxides on GaN. A change of insulator within one group's values was 0.63 eV off, against 1.03 eV for predicting no change, but among the metal oxides alone it was hardly better than predicting no change. Barriers for electrons failed the same check (1.6 eV off, no better than no change), and oxynitrides, the interface's own dipole and the other properties are unchecked.", "properties": {"barrier for holes": {"bar": "missed, with an error in a change of 0.63 eV, where 0.5 was allowed and predicting no change gives 1.03", "least_change_taken_as_resolved": "0.65 eV"}}, "failed": {"barrier for electrons": "an error in a change of 1.63 eV, against a bar of 0.50 and 1.60 for predicting no change"}}, "known_limit": "Against 12 measured cases on GaN and SiC, ten of this method's conduction edges were within about 0.8 eV, as often high as low. MgO's was about 3 eV too low, and that of an oxide of Al and Ti 1.5 eV too high. So a change in the barrier for electrons between insulators was no better than predicting none.", "caveats": ["By our own rule, a cell is partly crystallised if its cations' strongest Bragg peak is over half a perfect crystal's. Glassy ones have 0.15 to 0.4 of it, and some lie between.", "The hybrid's gaps of these glasses can miss those of real films by about 2 eV either way. Silica's is 9.9 eV against a measured 8.9 (Afanas'ev and Stesmans, 2000), and MgO's barriers on GaN are 2.3 eV for holes and 0.1 for electrons, against a measured 1.2 and 2.8 (Supardan and colleagues, 2019)."], "against_photoemission": "This very pair wasn't compared. In the check's La₂O₃ on GaN, the barrier for holes is 0.97 eV below one group's measured value. This design may miss by another amount.", "quench_ps": 13.8, "partly_crystallised": false, "strongest_bragg_peak_of_the_cations": 0.325, "barriers_ev": {"electrons": 1.755, "holes": 0.301}, "r2scan_gap_at_one_k_point_ev": 1.999, "largest_force_left_ev_angstrom": 0.342, "structure_from_learned_potential": {"lattice_angstrom": [[9.567, 5.524, 0.0], [-9.567, 5.524, 0.0], [0.0, 0.0, 48.35]], "sites_fractional": [["Ga", 0.0068, 0.5007, 0.5834], ["Ga", 0.16, 0.8297, 0.5816], ["Ga", 0.9933, 0.9941, 0.5797], ["Ga", 0.1681, 0.3354, 0.5801], ["Ga", 0.3338, 0.6682, 0.5718], ["Ga", 0.3246, 0.1634, 0.5831], ["Ga", 0.5034, 0.5024, 0.5817], ["Ga", 0.6639, 0.8369, 0.5779], ["Ga", 0.4891, 0.9957, 0.5826], ["Ga", 0.6643, 0.3299, 0.5824], ["Ga", 0.8356, 0.6631, 0.5695], ["Ga", 0.8321, 0.1634, 0.583], ["N", 0.1651, 0.6659, 0.5667], ["N", 0.326, 0.9986, 0.568], ["N", 0.1616, 0.1645, 0.5676], ["N", 0.3374, 0.5018, 0.5667], ["N", 0.4978, 0.8365, 0.5655], ["N", 0.4964, 0.3308, 0.5687], ["N", 0.6682, 0.6679, 0.566], ["N", 0.8313, 0.0013, 0.5663], ["N", 0.6624, 0.1615, 0.5691], ["N", 0.8361, 0.4949, 0.5677], ["N", 0.9995, 0.8331, 0.5649], ["N", 0.9982, 0.3319, 0.5681], ["Ga", 0.1639, 0.6665, 0.5259], ["Ga", 0.333, 0.0006, 0.5275], ["Ga", 0.1669, 0.1664, 0.527], ["Ga", 0.3337, 0.498, 0.5256], ["Ga", 0.5012, 0.8363, 0.5252], ["Ga", 0.4991, 0.3319, 0.5277], ["Ga", 0.6642, 0.6666, 0.5252], ["Ga", 0.8342, 0.0018, 0.5264], ["Ga", 0.6663, 0.1653, 0.5279], ["Ga", 0.8335, 0.4952, 0.526], ["Ga", 0.0029, 0.8365, 0.5249], ["Ga", 0.9992, 0.3323, 0.5275], ["N", 0.0, 0.5, 0.5133], ["N", 0.1667, 0.8333, 0.5133], ["N", 0.0, 0.0, 0.5133], ["N", 0.1667, 0.3333, 0.5133], ["N", 0.3333, 0.6667, 0.5133], ["N", 0.3333, 0.1667, 0.5133], ["N", 0.5, 0.5, 0.5133], ["N", 0.6667, 0.8333, 0.5133], ["N", 0.5, 0.0, 0.5133], ["N", 0.6667, 0.3333, 0.5133], ["N", 0.8333, 0.6667, 0.5133], ["N", 0.8333, 0.1667, 0.5133], ["Ga", 0.0, 0.5, 0.4729], ["Ga", 0.1667, 0.8333, 0.4729], ["Ga", 0.0, 0.0, 0.4729], ["Ga", 0.1667, 0.3333, 0.4729], ["Ga", 0.3333, 0.6667, 0.4729], ["Ga", 0.3333, 0.1667, 0.4729], ["Ga", 0.5, 0.5, 0.4729], ["Ga", 0.6667, 0.8333, 0.4729], ["Ga", 0.5, 0.0, 0.4729], ["Ga", 0.6667, 0.3333, 0.4729], ["Ga", 0.8333, 0.6667, 0.4729], ["Ga", 0.8333, 0.1667, 0.4729], ["N", 0.1667, 0.6667, 0.4596], ["N", 0.3333, 1.0, 0.4596], ["N", 0.1667, 0.1667, 0.4596], ["N", 0.3333, 0.5, 0.4596], ["N", 0.5, 0.8333, 0.4596], ["N", 0.5, 0.3333, 0.4596], ["N", 0.6667, 0.6667, 0.4596], ["N", 0.8333, 1.0, 0.4596], ["N", 0.6667, 0.1667, 0.4596], ["N", 0.8333, 0.5, 0.4596], ["N", 0.0, 0.8333, 0.4596], ["N", 1.0, 0.3333, 0.4596], ["Ga", 0.1667, 0.6667, 0.4192], ["Ga", 0.3333, 1.0, 0.4192], ["Ga", 0.1667, 0.1667, 0.4192], ["Ga", 0.3333, 0.5, 0.4192], ["Ga", 0.5, 0.8333, 0.4192], ["Ga", 0.5, 0.3333, 0.4192], ["Ga", 0.6667, 0.6667, 0.4192], ["Ga", 0.8333, 1.0, 0.4192], ["Ga", 0.6667, 0.1667, 0.4192], ["Ga", 0.8333, 0.5, 0.4192], ["Ga", 0.0, 0.8333, 0.4192], ["Ga", 1.0, 0.3333, 0.4192], ["N", 0.0, 0.5, 0.4059], ["N", 0.1667, 0.8333, 0.4059], ["N", 0.0, 0.0, 0.4059], ["N", 0.1667, 0.3333, 0.4059], ["N", 0.3333, 0.6667, 0.4059], ["N", 0.3333, 0.1667, 0.4059], ["N", 0.5, 0.5, 0.4059], ["N", 0.6667, 0.8333, 0.4059], ["N", 0.5, 0.0, 0.4059], ["N", 0.6667, 0.3333, 0.4059], ["N", 0.8333, 0.6667, 0.4059], ["N", 0.8333, 0.1667, 0.4059], ["Ga", 0.0, 0.5, 0.3654], ["Ga", 0.1667, 0.8333, 0.3654], ["Ga", 0.0, 0.0, 0.3654], ["Ga", 0.1667, 0.3333, 0.3654], ["Ga", 0.3333, 0.6667, 0.3654], ["Ga", 0.3333, 0.1667, 0.3654], ["Ga", 0.5, 0.5, 0.3654], ["Ga", 0.6667, 0.8333, 0.3654], ["Ga", 0.5, 0.0, 0.3654], ["Ga", 0.6667, 0.3333, 0.3654], ["Ga", 0.8333, 0.6667, 0.3654], ["Ga", 0.8333, 0.1667, 0.3654], ["N", 0.1667, 0.6667, 0.3522], ["N", 0.3333, 1.0, 0.3522], ["N", 0.1667, 0.1667, 0.3522], ["N", 0.3333, 0.5, 0.3522], ["N", 0.5, 0.8333, 0.3522], ["N", 0.5, 0.3333, 0.3522], ["N", 0.6667, 0.6667, 0.3522], ["N", 0.8333, 1.0, 0.3522], ["N", 0.6667, 0.1667, 0.3522], ["N", 0.8333, 0.5, 0.3522], ["N", 0.0, 0.8333, 0.3522], ["N", 1.0, 0.3333, 0.3522], ["H", 0.3333, 1.0, 0.3311], ["H", 0.1667, 0.1667, 0.3311], ["H", 0.3333, 0.5, 0.3311], ["H", 0.5, 0.8333, 0.3311], ["H", 0.6667, 0.6667, 0.3311], ["H", 0.6667, 0.1667, 0.3311], ["H", 0.8333, 0.5, 0.3311], ["H", 0.0, 0.8333, 0.3311], ["H", 1.0, 0.3333, 0.3311], ["Ga", 0.9994, 0.4994, 0.0105], ["Ga", 0.1731, 0.827, 0.0006], ["Ga", 0.0025, 0.0093, 0.9957], ["Ga", 0.1622, 0.3461, 0.9994], ["Ga", 0.3343, 0.6648, 0.0097], ["Ga", 0.3324, 0.1631, 0.9989], ["Ga", 0.4956, 0.4939, 0.0019], ["Ga", 0.662, 0.825, 0.9973], ["Ga", 0.5051, 0.0027, 0.9991], ["Ga", 0.6697, 0.3357, 0.9979], ["Ga", 0.8392, 0.672, 0.9964], ["Ga", 0.832, 0.1675, 0.0008], ["N", 0.1675, 0.6633, 0.017], ["N", 0.3357, 0.9977, 0.0129], ["N", 0.1674, 0.1756, 0.0111], ["N", 0.3321, 0.4981, 0.0156], ["N", 0.5014, 0.8334, 0.0134], ["N", 0.501, 0.3289, 0.013], ["N", 0.6685, 0.6636, 0.012], ["N", 0.8298, 0.9955, 0.0112], ["N", 0.667, 0.1696, 0.0134], ["N", 0.8344, 0.5052, 0.0129], ["N", 0.0064, 0.8395, 0.0107], ["N", 0.9964, 0.3312, 0.0159], ["Ga", 0.1671, 0.6685, 0.0571], ["Ga", 0.3343, 0.0006, 0.0534], ["Ga", 0.1665, 0.167, 0.0524], ["Ga", 0.333, 0.4971, 0.0556], ["Ga", 0.5037, 0.8367, 0.0545], ["Ga", 0.4999, 0.3315, 0.0534], ["Ga", 0.6676, 0.6671, 0.0529], ["Ga", 0.8335, 0.9988, 0.0525], ["Ga", 0.6668, 0.1677, 0.0535], ["Ga", 0.8295, 0.5006, 0.0543], ["Ga", 0.0003, 0.8348, 0.0522], ["Ga", 0.9998, 0.3304, 0.0558], ["N", 0.0, 0.5, 0.067], ["N", 0.1667, 0.8333, 0.067], ["N", 0.0, 0.0, 0.067], ["N", 0.1667, 0.3333, 0.067], ["N", 0.3333, 0.6667, 0.067], ["N", 0.3333, 0.1667, 0.067], ["N", 0.5, 0.5, 0.067], ["N", 0.6667, 0.8333, 0.067], ["N", 0.5, 0.0, 0.067], ["N", 0.6667, 0.3333, 0.067], ["N", 0.8333, 0.6667, 0.067], ["N", 0.8333, 0.1667, 0.067], ["Ga", 0.0, 0.5, 0.1074], ["Ga", 0.1667, 0.8333, 0.1074], ["Ga", 0.0, 0.0, 0.1074], ["Ga", 0.1667, 0.3333, 0.1074], ["Ga", 0.3333, 0.6667, 0.1074], ["Ga", 0.3333, 0.1667, 0.1074], ["Ga", 0.5, 0.5, 0.1074], ["Ga", 0.6667, 0.8333, 0.1074], ["Ga", 0.5, 0.0, 0.1074], ["Ga", 0.6667, 0.3333, 0.1074], ["Ga", 0.8333, 0.6667, 0.1074], ["Ga", 0.8333, 0.1667, 0.1074], ["N", 0.1667, 0.6667, 0.1207], ["N", 0.3333, 1.0, 0.1207], ["N", 0.1667, 0.1667, 0.1207], ["N", 0.3333, 0.5, 0.1207], ["N", 0.5, 0.8333, 0.1207], ["N", 0.5, 0.3333, 0.1207], ["N", 0.6667, 0.6667, 0.1207], ["N", 0.8333, 1.0, 0.1207], ["N", 0.6667, 0.1667, 0.1207], ["N", 0.8333, 0.5, 0.1207], ["N", 0.0, 0.8333, 0.1207], ["N", 1.0, 0.3333, 0.1207], ["Ga", 0.1667, 0.6667, 0.1611], ["Ga", 0.3333, 1.0, 0.1611], ["Ga", 0.1667, 0.1667, 0.1611], ["Ga", 0.3333, 0.5, 0.1611], ["Ga", 0.5, 0.8333, 0.1611], ["Ga", 0.5, 0.3333, 0.1611], ["Ga", 0.6667, 0.6667, 0.1611], ["Ga", 0.8333, 1.0, 0.1611], ["Ga", 0.6667, 0.1667, 0.1611], ["Ga", 0.8333, 0.5, 0.1611], ["Ga", 0.0, 0.8333, 0.1611], ["Ga", 1.0, 0.3333, 0.1611], ["N", 0.0, 0.5, 0.1744], ["N", 0.1667, 0.8333, 0.1744], ["N", 0.0, 0.0, 0.1744], ["N", 0.1667, 0.3333, 0.1744], ["N", 0.3333, 0.6667, 0.1744], ["N", 0.3333, 0.1667, 0.1744], ["N", 0.5, 0.5, 0.1744], ["N", 0.6667, 0.8333, 0.1744], ["N", 0.5, 0.0, 0.1744], ["N", 0.6667, 0.3333, 0.1744], ["N", 0.8333, 0.6667, 0.1744], ["N", 0.8333, 0.1667, 0.1744], ["Ga", 0.0, 0.5, 0.2149], ["Ga", 0.1667, 0.8333, 0.2149], ["Ga", 0.0, 0.0, 0.2149], ["Ga", 0.1667, 0.3333, 0.2149], ["Ga", 0.3333, 0.6667, 0.2149], ["Ga", 0.3333, 0.1667, 0.2149], ["Ga", 0.5, 0.5, 0.2149], ["Ga", 0.6667, 0.8333, 0.2149], ["Ga", 0.5, 0.0, 0.2149], ["Ga", 0.6667, 0.3333, 0.2149], ["Ga", 0.8333, 0.6667, 0.2149], ["Ga", 0.8333, 0.1667, 0.2149], ["N", 0.1667, 0.6667, 0.2281], ["N", 0.3333, 1.0, 0.2281], ["N", 0.1667, 0.1667, 0.2281], ["N", 0.3333, 0.5, 0.2281], ["N", 0.5, 0.8333, 0.2281], ["N", 0.5, 0.3333, 0.2281], ["N", 0.6667, 0.6667, 0.2281], ["N", 0.8333, 1.0, 0.2281], ["N", 0.6667, 0.1667, 0.2281], ["N", 0.8333, 0.5, 0.2281], ["N", 0.0, 0.8333, 0.2281], ["N", 1.0, 0.3333, 0.2281], ["H", 0.3333, 1.0, 0.2492], ["H", 0.1667, 0.1667, 0.2492], ["H", 0.3333, 0.5, 0.2492], ["H", 0.5, 0.8333, 0.2492], ["H", 0.6667, 0.6667, 0.2492], ["H", 0.6667, 0.1667, 0.2492], ["H", 0.8333, 0.5, 0.2492], ["H", 0.0, 0.8333, 0.2492], ["H", 1.0, 0.3333, 0.2492], ["O", 0.8114, 0.7503, 0.8508], ["La", 0.672, 0.7756, 0.7656], ["La", 0.3379, 0.9323, 0.8753], ["La", 0.9345, 0.4106, 0.9412], ["La", 0.7747, 0.734, 0.6321], ["Ga", 0.3889, 0.801, 0.8178], ["O", 0.1867, 0.2724, 0.8913], ["La", 0.6043, 0.1839, 0.7081], ["O", 0.1827, 0.765, 0.9657], ["O", 0.7553, 0.2752, 0.7491], ["O", 0.7798, 0.7508, 0.723], ["La", 0.4998, 0.3441, 0.6467], ["La", 0.0254, 0.0215, 0.8744], ["O", 0.0972, 0.5633, 0.9032], ["O", 0.5479, 0.5217, 0.7817], ["O", 0.1108, 0.7957, 0.6174], ["O", 0.8674, 0.5095, 0.8014], ["O", 0.2718, 0.3119, 0.7624], ["O", 0.8369, 0.4208, 0.6929], ["O", 0.8025, 0.2455, 0.9105], ["La", 0.259, 0.9459, 0.6483], ["O", 0.7119, 0.5738, 0.6675], ["O", 0.8016, 0.014, 0.7596], ["O", 0.7465, 0.8485, 0.669], ["O", 0.1513, 0.4072, 0.9638], ["O", 0.0649, 0.3688, 0.6716], ["O", 0.448, 0.9536, 0.6194], ["O", 0.3581, 0.2934, 0.8207], ["O", 0.5346, 0.7999, 0.7998], ["O", 0.1592, 0.7791, 0.6869], ["La", 0.5665, 0.6324, 0.6949], ["O", 0.8267, 0.7346, 0.793], ["O", 0.3228, 0.1424, 0.961], ["Ga", 0.9298, 0.8498, 0.8213], ["O", 0.6286, 0.7954, 0.9595], ["O", 0.2014, 0.3574, 0.6174], ["Ga", 0.9367, 0.3911, 0.8105], ["O", 0.519, 0.1637, 0.8815], ["O", 0.7367, 0.4452, 0.862], ["O", 0.0083, 0.4436, 0.8472], ["O", 0.6793, 0.3422, 0.62], ["O", 0.0586, 0.3789, 0.7856], ["O", 0.5429, 0.9187, 0.9028], ["La", 0.8593, 0.3467, 0.6485], ["La", 0.2722, 0.0514, 0.8116], ["La", 0.386, 0.7779, 0.9376], ["O", 0.8497, 0.6774, 0.9582], ["O", 0.3529, 0.7286, 0.8538], ["La", 0.0633, 0.1579, 0.6423], ["O", 0.8101, 0.927, 0.8965], ["O", 0.0384, 0.5012, 0.6206], ["O", 0.2511, 0.0738, 0.8601], ["O", 0.46, 0.1307, 0.671], ["O", 0.0975, 0.0725, 0.684], ["O", 0.3144, 0.9394, 0.921], ["La", 0.872, 0.0036, 0.7078], ["O", 0.8602, 0.2044, 0.9641], ["O", 0.0755, 0.8095, 0.8283], ["La", 0.0862, 0.8705, 0.9395], ["O", 0.6971, 0.3559, 0.9602], ["La", 0.2703, 0.2576, 0.7127], ["La", 0.7588, 0.0159, 0.9343], ["O", 0.4354, 0.7419, 0.6746], ["La", 0.6989, 0.4482, 0.7554], ["La", 0.9187, 0.6634, 0.6968], ["La", 0.9782, 0.3833, 0.7243], ["La", 0.6224, 0.0869, 0.7804], ["La", 0.5207, 0.1696, 0.9322], ["O", 0.1102, 0.9732, 0.7764], ["O", 0.44, 0.9865, 0.8235], ["La", 0.6205, 0.9548, 0.6487], ["O", 0.4752, 0.6772, 0.7358], ["O", 0.996, 0.036, 0.8262], ["La", 0.2515, 0.2907, 0.9401], ["O", 0.4945, 0.9909, 0.7372], ["O", 0.5291, 0.3597, 0.7207], ["La", 0.5899, 0.772, 0.873], ["O", 0.4507, 0.4722, 0.9654], ["O", 0.6447, 0.825, 0.6151], ["O", 0.0134, 0.0302, 0.9573], ["O", 0.2449, 0.7144, 0.7927], ["La", 0.2994, 0.5489, 0.7726], ["O", 0.9668, 0.9602, 0.6169], ["O", 0.5013, 0.5449, 0.856], ["La", 0.7406, 0.2404, 0.8642], ["La", 0.665, 0.5442, 0.8259], ["La", 0.6187, 0.5841, 0.9358], ["La", 0.2151, 0.4974, 0.8745], ["La", 0.2459, 0.5327, 0.6486], ["O", 0.4708, 0.3535, 0.9172], ["La", 0.0251, 0.1458, 0.7789], ["O", 0.0531, 0.8349, 0.8923], ["O", 0.8393, 0.1536, 0.6215], ["O", 0.362, 0.4211, 0.6764], ["La", 0.3411, 0.7829, 0.7147], ["O", 0.1884, 0.5711, 0.7355], ["O", 0.4418, 0.6277, 0.9091], ["Ga", 0.4152, 0.334, 0.7844], ["O", 0.303, 0.1566, 0.6214], ["O", 0.0459, 0.2093, 0.7294], ["O", 0.9305, 0.5911, 0.7403], ["O", 0.5094, 0.2353, 0.7814], ["La", 0.4147, 0.3077, 0.8707], ["O", 0.5397, 0.531, 0.6185], ["O", 0.7848, 0.2116, 0.8161], ["La", 0.0435, 0.7218, 0.7791], ["O", 0.7581, 0.114, 0.6861], ["O", 0.5321, 0.996, 0.9618], ["La", 0.9701, 0.6355, 0.8647]]}, "structure_after_r2scan": {"lattice_angstrom": [[9.567, 5.524, 0.0], [-9.567, 5.524, 0.0], [0.0, 0.0, 48.35]], "sites_fractional": [["Ga", 0.0095, 0.5016, 0.5832], ["Ga", 0.1605, 0.8314, 0.5825], ["Ga", 0.9954, 0.9963, 0.5795], ["Ga", 0.1683, 0.3349, 0.5809], ["Ga", 0.3338, 0.6694, 0.5726], ["Ga", 0.3265, 0.164, 0.5829], ["Ga", 0.5027, 0.5035, 0.5816], ["Ga", 0.665, 0.8376, 0.5782], ["Ga", 0.4903, 0.9977, 0.5838], ["Ga", 0.6657, 0.3307, 0.5822], ["Ga", 0.8365, 0.6643, 0.5701], ["Ga", 0.8324, 0.1635, 0.5829], ["N", 0.166, 0.6684, 0.5667], ["N", 0.3275, 0.9986, 0.5681], ["N", 0.1638, 0.1659, 0.5673], ["N", 0.3363, 0.5023, 0.5667], ["N", 0.4983, 0.8378, 0.5661], ["N", 0.4982, 0.3328, 0.5685], ["N", 0.6687, 0.6684, 0.5659], ["N", 0.832, 0.0016, 0.5661], ["N", 0.663, 0.1622, 0.569], ["N", 0.8376, 0.4963, 0.5676], ["N", 0.0005, 0.8339, 0.565], ["N", 0.9994, 0.332, 0.5679], ["Ga", 0.1641, 0.667, 0.5263], ["Ga", 0.3332, 0.0005, 0.528], ["Ga", 0.1672, 0.1668, 0.5273], ["Ga", 0.3333, 0.4981, 0.5261], ["Ga", 0.5011, 0.8366, 0.5258], ["Ga", 0.4993, 0.332, 0.5279], ["Ga", 0.6645, 0.6667, 0.5256], ["Ga", 0.8342, 0.0019, 0.5266], ["Ga", 0.6661, 0.165, 0.5283], ["Ga", 0.8336, 0.4955, 0.5263], ["Ga", 0.003, 0.8365, 0.5253], ["Ga", 0.9994, 0.3322, 0.5277], ["N", 0.0, 0.5, 0.5133], ["N", 0.1667, 0.8333, 0.5133], ["N", 0.0, 0.0, 0.5133], ["N", 0.1667, 0.3333, 0.5133], ["N", 0.3333, 0.6667, 0.5133], ["N", 0.3333, 0.1667, 0.5133], ["N", 0.5, 0.5, 0.5133], ["N", 0.6667, 0.8333, 0.5133], ["N", 0.5, 0.0, 0.5133], ["N", 0.6667, 0.3333, 0.5133], ["N", 0.8333, 0.6667, 0.5133], ["N", 0.8333, 0.1667, 0.5133], ["Ga", 0.0, 0.5, 0.4729], ["Ga", 0.1667, 0.8333, 0.4729], ["Ga", 0.0, 0.0, 0.4729], ["Ga", 0.1667, 0.3333, 0.4729], ["Ga", 0.3333, 0.6667, 0.4729], ["Ga", 0.3333, 0.1667, 0.4729], ["Ga", 0.5, 0.5, 0.4729], ["Ga", 0.6667, 0.8333, 0.4729], ["Ga", 0.5, 0.0, 0.4729], ["Ga", 0.6667, 0.3333, 0.4729], ["Ga", 0.8333, 0.6667, 0.4729], ["Ga", 0.8333, 0.1667, 0.4729], ["N", 0.1667, 0.6667, 0.4596], ["N", 0.3333, 1.0, 0.4596], ["N", 0.1667, 0.1667, 0.4596], ["N", 0.3333, 0.5, 0.4596], ["N", 0.5, 0.8333, 0.4596], ["N", 0.5, 0.3333, 0.4596], ["N", 0.6667, 0.6667, 0.4596], ["N", 0.8333, 1.0, 0.4596], ["N", 0.6667, 0.1667, 0.4596], ["N", 0.8333, 0.5, 0.4596], ["N", 0.0, 0.8333, 0.4596], ["N", 1.0, 0.3333, 0.4596], ["Ga", 0.1667, 0.6667, 0.4192], ["Ga", 0.3333, 1.0, 0.4192], ["Ga", 0.1667, 0.1667, 0.4192], ["Ga", 0.3333, 0.5, 0.4192], ["Ga", 0.5, 0.8333, 0.4192], ["Ga", 0.5, 0.3333, 0.4192], ["Ga", 0.6667, 0.6667, 0.4192], ["Ga", 0.8333, 1.0, 0.4192], ["Ga", 0.6667, 0.1667, 0.4192], ["Ga", 0.8333, 0.5, 0.4192], ["Ga", 0.0, 0.8333, 0.4192], ["Ga", 1.0, 0.3333, 0.4192], ["N", 0.0, 0.5, 0.4059], ["N", 0.1667, 0.8333, 0.4059], ["N", 0.0, 0.0, 0.4059], ["N", 0.1667, 0.3333, 0.4059], ["N", 0.3333, 0.6667, 0.4059], ["N", 0.3333, 0.1667, 0.4059], ["N", 0.5, 0.5, 0.4059], ["N", 0.6667, 0.8333, 0.4059], ["N", 0.5, 0.0, 0.4059], ["N", 0.6667, 0.3333, 0.4059], ["N", 0.8333, 0.6667, 0.4059], ["N", 0.8333, 0.1667, 0.4059], ["Ga", 0.0, 0.5, 0.3654], ["Ga", 0.1667, 0.8333, 0.3654], ["Ga", 0.0, 0.0, 0.3654], ["Ga", 0.1667, 0.3333, 0.3654], ["Ga", 0.3333, 0.6667, 0.3654], ["Ga", 0.3333, 0.1667, 0.3654], ["Ga", 0.5, 0.5, 0.3654], ["Ga", 0.6667, 0.8333, 0.3654], ["Ga", 0.5, 0.0, 0.3654], ["Ga", 0.6667, 0.3333, 0.3654], ["Ga", 0.8333, 0.6667, 0.3654], ["Ga", 0.8333, 0.1667, 0.3654], ["N", 0.1667, 0.6667, 0.3522], ["N", 0.3333, 1.0, 0.3522], ["N", 0.1667, 0.1667, 0.3522], ["N", 0.3333, 0.5, 0.3522], ["N", 0.5, 0.8333, 0.3522], ["N", 0.5, 0.3333, 0.3522], ["N", 0.6667, 0.6667, 0.3522], ["N", 0.8333, 1.0, 0.3522], ["N", 0.6667, 0.1667, 0.3522], ["N", 0.8333, 0.5, 0.3522], ["N", 0.0, 0.8333, 0.3522], ["N", 1.0, 0.3333, 0.3522], ["H", 0.3333, 1.0, 0.3311], ["H", 0.1667, 0.1667, 0.3311], ["H", 0.3333, 0.5, 0.3311], ["H", 0.5, 0.8333, 0.3311], ["H", 0.6667, 0.6667, 0.3311], ["H", 0.6667, 0.1667, 0.3311], ["H", 0.8333, 0.5, 0.3311], ["H", 0.0, 0.8333, 0.3311], ["H", 1.0, 0.3333, 0.3311], ["Ga", 0.0008, 0.5005, 0.0092], ["Ga", 0.1711, 0.8277, 0.0004], ["Ga", 0.003, 0.0078, 0.9955], ["Ga", 0.1621, 0.3446, 0.9992], ["Ga", 0.3334, 0.6634, 0.0085], ["Ga", 0.3337, 0.1641, 0.9987], ["Ga", 0.4969, 0.4951, 0.0013], ["Ga", 0.6629, 0.8262, 0.997], ["Ga", 0.5046, 0.0029, 0.9989], ["Ga", 0.6706, 0.3354, 0.9976], ["Ga", 0.8377, 0.6712, 0.9958], ["Ga", 0.8321, 0.1668, 0.0], ["N", 0.1682, 0.6645, 0.0168], ["N", 0.335, 0.9976, 0.013], ["N", 0.1678, 0.1748, 0.0113], ["N", 0.3325, 0.4979, 0.0155], ["N", 0.5008, 0.8327, 0.0132], ["N", 0.5024, 0.3301, 0.013], ["N", 0.6686, 0.6644, 0.0121], ["N", 0.831, 0.996, 0.0113], ["N", 0.6677, 0.1691, 0.0134], ["N", 0.8352, 0.5055, 0.0128], ["N", 0.0048, 0.8382, 0.011], ["N", 0.9963, 0.3318, 0.0156], ["Ga", 0.1671, 0.6684, 0.0566], ["Ga", 0.3342, 0.0005, 0.0531], ["Ga", 0.1664, 0.167, 0.0521], ["Ga", 0.3331, 0.4974, 0.0552], ["Ga", 0.5033, 0.8363, 0.054], ["Ga", 0.5002, 0.3318, 0.053], ["Ga", 0.6677, 0.6671, 0.0526], ["Ga", 0.8336, 0.9988, 0.0522], ["Ga", 0.667, 0.1676, 0.0532], ["Ga", 0.8299, 0.5008, 0.0538], ["Ga", 0.9998, 0.8345, 0.0519], ["Ga", 0.9996, 0.3306, 0.0552], ["N", 0.0, 0.5, 0.067], ["N", 0.1667, 0.8333, 0.067], ["N", 0.0, 0.0, 0.067], ["N", 0.1667, 0.3333, 0.067], ["N", 0.3333, 0.6667, 0.067], ["N", 0.3333, 0.1667, 0.067], ["N", 0.5, 0.5, 0.067], ["N", 0.6667, 0.8333, 0.067], ["N", 0.5, 0.0, 0.067], ["N", 0.6667, 0.3333, 0.067], ["N", 0.8333, 0.6667, 0.067], ["N", 0.8333, 0.1667, 0.067], ["Ga", 0.0, 0.5, 0.1074], ["Ga", 0.1667, 0.8333, 0.1074], ["Ga", 0.0, 0.0, 0.1074], ["Ga", 0.1667, 0.3333, 0.1074], ["Ga", 0.3333, 0.6667, 0.1074], ["Ga", 0.3333, 0.1667, 0.1074], ["Ga", 0.5, 0.5, 0.1074], ["Ga", 0.6667, 0.8333, 0.1074], ["Ga", 0.5, 0.0, 0.1074], ["Ga", 0.6667, 0.3333, 0.1074], ["Ga", 0.8333, 0.6667, 0.1074], ["Ga", 0.8333, 0.1667, 0.1074], ["N", 0.1667, 0.6667, 0.1207], ["N", 0.3333, 1.0, 0.1207], ["N", 0.1667, 0.1667, 0.1207], ["N", 0.3333, 0.5, 0.1207], ["N", 0.5, 0.8333, 0.1207], ["N", 0.5, 0.3333, 0.1207], ["N", 0.6667, 0.6667, 0.1207], ["N", 0.8333, 1.0, 0.1207], ["N", 0.6667, 0.1667, 0.1207], ["N", 0.8333, 0.5, 0.1207], ["N", 0.0, 0.8333, 0.1207], ["N", 1.0, 0.3333, 0.1207], ["Ga", 0.1667, 0.6667, 0.1611], ["Ga", 0.3333, 1.0, 0.1611], ["Ga", 0.1667, 0.1667, 0.1611], ["Ga", 0.3333, 0.5, 0.1611], ["Ga", 0.5, 0.8333, 0.1611], ["Ga", 0.5, 0.3333, 0.1611], ["Ga", 0.6667, 0.6667, 0.1611], ["Ga", 0.8333, 1.0, 0.1611], ["Ga", 0.6667, 0.1667, 0.1611], ["Ga", 0.8333, 0.5, 0.1611], ["Ga", 0.0, 0.8333, 0.1611], ["Ga", 1.0, 0.3333, 0.1611], ["N", 0.0, 0.5, 0.1744], ["N", 0.1667, 0.8333, 0.1744], ["N", 0.0, 0.0, 0.1744], ["N", 0.1667, 0.3333, 0.1744], ["N", 0.3333, 0.6667, 0.1744], ["N", 0.3333, 0.1667, 0.1744], ["N", 0.5, 0.5, 0.1744], ["N", 0.6667, 0.8333, 0.1744], ["N", 0.5, 0.0, 0.1744], ["N", 0.6667, 0.3333, 0.1744], ["N", 0.8333, 0.6667, 0.1744], ["N", 0.8333, 0.1667, 0.1744], ["Ga", 0.0, 0.5, 0.2149], ["Ga", 0.1667, 0.8333, 0.2149], ["Ga", 0.0, 0.0, 0.2149], ["Ga", 0.1667, 0.3333, 0.2149], ["Ga", 0.3333, 0.6667, 0.2149], ["Ga", 0.3333, 0.1667, 0.2149], ["Ga", 0.5, 0.5, 0.2149], ["Ga", 0.6667, 0.8333, 0.2149], ["Ga", 0.5, 0.0, 0.2149], ["Ga", 0.6667, 0.3333, 0.2149], ["Ga", 0.8333, 0.6667, 0.2149], ["Ga", 0.8333, 0.1667, 0.2149], ["N", 0.1667, 0.6667, 0.2281], ["N", 0.3333, 1.0, 0.2281], ["N", 0.1667, 0.1667, 0.2281], ["N", 0.3333, 0.5, 0.2281], ["N", 0.5, 0.8333, 0.2281], ["N", 0.5, 0.3333, 0.2281], ["N", 0.6667, 0.6667, 0.2281], ["N", 0.8333, 1.0, 0.2281], ["N", 0.6667, 0.1667, 0.2281], ["N", 0.8333, 0.5, 0.2281], ["N", 0.0, 0.8333, 0.2281], ["N", 1.0, 0.3333, 0.2281], ["H", 0.3333, 1.0, 0.2492], ["H", 0.1667, 0.1667, 0.2492], ["H", 0.3333, 0.5, 0.2492], ["H", 0.5, 0.8333, 0.2492], ["H", 0.6667, 0.6667, 0.2492], ["H", 0.6667, 0.1667, 0.2492], ["H", 0.8333, 0.5, 0.2492], ["H", 0.0, 0.8333, 0.2492], ["H", 1.0, 0.3333, 0.2492], ["O", 0.8558, 0.7636, 0.8448], ["La", 0.6884, 0.7806, 0.7677], ["La", 0.3252, 0.9264, 0.8746], ["La", 0.9343, 0.4072, 0.9402], ["La", 0.7797, 0.7383, 0.6325], ["Ga", 0.4213, 0.7995, 0.8193], ["O", 0.1904, 0.2707, 0.892], ["La", 0.617, 0.2118, 0.7087], ["O", 0.1729, 0.7619, 0.9657], ["O", 0.7789, 0.2862, 0.7473], ["O", 0.7908, 0.7629, 0.7234], ["La", 0.5006, 0.3495, 0.6455], ["La", 0.0114, 0.9957, 0.8684], ["O", 0.1067, 0.5674, 0.907], ["O", 0.5525, 0.5241, 0.7798], ["O", 0.1129, 0.8034, 0.6183], ["O", 0.9204, 0.513, 0.7992], ["O", 0.2847, 0.28, 0.7622], ["O", 0.8508, 0.4316, 0.6912], ["O", 0.7976, 0.2452, 0.9092], ["La", 0.2535, 0.9551, 0.6508], ["O", 0.7187, 0.5779, 0.6667], ["O", 0.8104, 0.0163, 0.7587], ["O", 0.769, 0.8657, 0.6678], ["O", 0.1534, 0.4059, 0.9641], ["O", 0.0703, 0.3696, 0.6713], ["O", 0.4554, 0.9666, 0.621], ["O", 0.408, 0.3107, 0.8201], ["O", 0.5762, 0.7759, 0.8149], ["O", 0.1743, 0.7833, 0.6872], ["La", 0.5754, 0.6152, 0.699], ["O", 0.8351, 0.7092, 0.7887], ["O", 0.33, 0.1478, 0.9612], ["Ga", 0.9717, 0.8471, 0.8112], ["O", 0.632, 0.7999, 0.9595], ["O", 0.2024, 0.3514, 0.6179], ["Ga", 0.9621, 0.3813, 0.8124], ["O", 0.5122, 0.1607, 0.8804], ["O", 0.7359, 0.4519, 0.8572], ["O", 0.0114, 0.4318, 0.8498], ["O", 0.6825, 0.3449, 0.6196], ["O", 0.0912, 0.3697, 0.79], ["O", 0.5445, 0.9255, 0.9036], ["La", 0.867, 0.3528, 0.6477], ["La", 0.2986, 0.0563, 0.8099], ["La", 0.3773, 0.7791, 0.9374], ["O", 0.8435, 0.6754, 0.9578], ["O", 0.3469, 0.7295, 0.8547], ["La", 0.0543, 0.1548, 0.6437], ["O", 0.8048, 0.9104, 0.8957], ["O", 0.0493, 0.5056, 0.6198], ["O", 0.2488, 0.0713, 0.8561], ["O", 0.4227, 0.1565, 0.6795], ["O", 0.1003, 0.0539, 0.6815], ["O", 0.3092, 0.9407, 0.9207], ["La", 0.8723, 0.0063, 0.7079], ["O", 0.8625, 0.1981, 0.9635], ["O", 0.1124, 0.8054, 0.8252], ["La", 0.0762, 0.8612, 0.9373], ["O", 0.7013, 0.3519, 0.9605], ["La", 0.2844, 0.2338, 0.7101], ["La", 0.7579, 0.0142, 0.9326], ["O", 0.4461, 0.736, 0.6758], ["La", 0.7416, 0.4734, 0.7607], ["La", 0.9328, 0.6757, 0.6971], ["La", 0.9945, 0.3884, 0.7207], ["La", 0.645, 0.0989, 0.7779], ["La", 0.5235, 0.1696, 0.9312], ["O", 0.1121, 0.939, 0.7788], ["O", 0.4634, 0.9851, 0.8209], ["La", 0.6223, 0.9501, 0.6499], ["O", 0.4934, 0.6896, 0.7379], ["O", 0.009, 0.0263, 0.8204], ["La", 0.2559, 0.2904, 0.9395], ["O", 0.5094, 0.0067, 0.7351], ["O", 0.5636, 0.4003, 0.7225], ["La", 0.5831, 0.7836, 0.8728], ["O", 0.4541, 0.4775, 0.965], ["O", 0.6455, 0.8263, 0.6151], ["O", 0.0156, 0.0229, 0.9575], ["O", 0.3072, 0.7187, 0.7896], ["La", 0.3165, 0.5291, 0.7704], ["O", 0.9709, 0.9649, 0.6163], ["O", 0.5007, 0.5503, 0.862], ["La", 0.734, 0.2445, 0.8619], ["La", 0.6498, 0.5711, 0.8273], ["La", 0.6142, 0.5911, 0.9336], ["La", 0.2203, 0.4982, 0.878], ["La", 0.261, 0.5323, 0.6499], ["O", 0.4761, 0.3561, 0.9171], ["La", 0.04, 0.1431, 0.777], ["O", 0.0595, 0.8302, 0.8895], ["O", 0.8395, 0.1542, 0.621], ["O", 0.3639, 0.4134, 0.6772], ["La", 0.3599, 0.7889, 0.7158], ["O", 0.1983, 0.5764, 0.7374], ["O", 0.4295, 0.6311, 0.911], ["Ga", 0.4422, 0.3332, 0.7823], ["O", 0.3132, 0.1592, 0.6208], ["O", 0.0617, 0.208, 0.7272], ["O", 0.954, 0.6009, 0.7387], ["O", 0.5351, 0.2363, 0.7788], ["La", 0.4108, 0.3032, 0.8702], ["O", 0.5335, 0.5353, 0.6182], ["O", 0.7997, 0.2097, 0.816], ["La", 0.0961, 0.7064, 0.7769], ["O", 0.7583, 0.125, 0.6842], ["O", 0.5302, 0.9973, 0.9619], ["La", 0.9751, 0.632, 0.8588]]}, "definitions": "The barrier for holes is the channel's valence edge less the insulator's, and that for electrons is the insulator's conduction edge less the channel's. By our own rule, the glass's valence edge passes over one filled level for every 20 anions, which in oxides usually puts it 0.2 to 0.7 eV under the highest, and with nitrogen can put it further. Its conduction edge passes over up to as many empty levels that are spread over fewer than ten atoms.", "run_times": ["r²SCAN and HSE06 on the channel's crystal (4 atoms): 11 s on 16 vCPUs (Intel Xeon).", "melt, quench and vibrations of the glass with PET-MAD, 6 runs (95 atoms): 1,772 to 2,278 s each on 4 vCPUs (AMD EPYC, Intel Xeon).", "r²SCAN relaxation of the glass in the DFT code, 6 runs (95 atoms): 140 to 1,035 s each on 16 vCPUs (AMD EPYC).", "levels of the glass in the DFT code, once with HSE06 and twice with dielectric-dependent PBE0, 6 runs (95 atoms): 300 to 562 s each on 16 vCPUs (AMD EPYC, Intel Xeon).", "melt and quench of the insulator on the channel with PET-MAD, 10 runs (277 atoms): 1,305 to 1,828 s each on 16 vCPUs (AMD EPYC).", "r²SCAN relaxation of the stack in the DFT code, 10 runs (367 atoms): 391 to 1,354 s each on 16 vCPUs (AMD EPYC, Intel Xeon)."]}